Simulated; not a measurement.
{"formula": "Sb2O3", "space_group": "Pccn", "property": "elastic stiffness", "method": {"name": "r²SCAN, from the stresses under strains of about 1% with the atoms relaxed, at 0 K", "program": "dft", "known_error": "In our tests of r²SCAN on semiconductors and insulators without moments, the bulk modulus was typically 6% from the measured one (167 crystals), and the shear modulus 4%, mostly too high (57)."}, "notes": ["The constants are the independent ones, in Voigt's notation, with x along a and y in the plane of a and b.", "The first three moduli are a polycrystal's, as Hill's means of Reuss's and Voigt's bounds, and they give the sound speeds and the Debye temperature. The hydrostatic bulk modulus is a single crystal's, in the limit of zero pressure. The minimum conductivity is Cahill's estimate of what vibrations alone would carry in the same solid fully disordered, at high temperature, and isn't the crystal's.", "An elastically stable crystal can still have unstable vibrations.", "The values leave out spin–orbit coupling.", "The remaining notes are on the crystal's structure and ground state.", "The gap in r²SCAN is typically 20 to 30% too narrow, by our tests."], "caution": "The crystal's structure or ground state is in some doubt; see the notes after the results.", "values": {"bulk_modulus_GPa": 24.0, "shear_modulus_GPa": 24.6, "young_modulus_GPa": 54.9, "poisson_ratio": 0.12, "elastically_stable": true, "elastic_constants_GPa": {"C11": 30.4, "C12": 2.3, "C13": 14.8, "C22": 91.4, "C23": -7.5, "C33": 96.7, "C44": 27.2, "C55": 17.4, "C66": 21.1}, "density_g_per_cm3": 5.66, "hydrostatic_bulk_modulus_GPa": 21.6, "bulk_modulus_bounds_GPa": [21.6, 26.4], "shear_modulus_bounds_GPa": [22.1, 27.1], "universal_anisotropy_index": 1.4, "bulk_over_shear_modulus": 0.98, "young_moduli_along_x_y_z_GPa": [28.0, 90.4, 88.7], "linear_compressibilities_along_x_y_z_per_TPa": [28.8, 10.8, 6.77], "longitudinal_sound_speed_km_per_s": 3.17, "transverse_sound_speed_km_per_s": 2.08, "mean_sound_speed_km_per_s": 2.28, "debye_temperature_K": 264, "minimum_lattice_thermal_conductivity_W_per_m_K": 0.61}, "measured": ["The measured bulk modulus is 27 ± 2 GPa, from a fitted equation of state (Sans et al., 2021).", "A bulk modulus that is fitted to volumes under pressure depends on how fast the fit lets it rise with pressure, and can be off by several per cent. At room temperature it also tends to lie below its value at 0 K.", "Measured: bulk modulus 40 GPa (orthorhombic beta (valentinite), powder, 300 K, synchrotron XRD in diamond anvil cell).", "Measured: density 5.76 g/cm³ (valentinite, printed as specific gravity).", "Measured: density 5.7 g/cm³ (valentinite).", "Measured: density 5.79 g/cm³ (valentinite)."], "structure": {"cell": {"a": 5.029, "b": 12.519, "c": 5.438}, "sites": [["Sb", "8e", 0.0465, 0.1274, 0.1786], ["O", "4c", 0.25, 0.25, 0.5247], ["O", "8e", 0.152, 0.0592, 0.8567]], "relaxed_in": "r²SCAN", "starting_structure": "a measured one from the Crystallography Open Database"}, "ground_state": {"method": "r²SCAN", "program": "dft", "energy_above_hull_meV_per_atom": 0, "magnetic_order": "none"}, "notes_on_the_results": {"notes": ["The remaining notes are on the crystal's structure and ground state.", "The crystal's relaxation moved far from the starting structure."]}, "run_times": {"this_property": ["r²SCAN relaxation in a fixed cell for the elastic constants, 7 runs (20 atoms, 60 k-points): from 7 s (1 step) to 25 s (8 steps) on 16 vCPUs (AMD EPYC), summing to 2.1 min."]}}